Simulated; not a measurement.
{"formula": "Fr2KYAt6", "space_group": "Fm-3m", "property": "refractive index and optical absorption", "method": {"name": "r²SCAN+rVV10 by independent particles, moved to HSE06's gap, without excitons, local fields, phonons or spin–orbit coupling", "program": "dft", "known_error": "In our tests on 54 crystals with direct gaps over 1.2 eV, it missed the refractive index measured below the gap by 3% on average, while Abbe numbers were about a quarter too high, and absorption near the edge was often only half the measured."}, "notes": ["If p, d or f levels of At form a band edge, spin–orbit coupling mixes them, which can brighten a weak or forbidden transition, though not one that parity forbids.", "The onsets rest on HSE06's gap, which is too narrow in such halides, and leave out excitons, which lower a real edge and so take back part of that error. In our tests on five, that gap lay from 1.5 eV under the measured edge of absorption to 0.3 above it.", "The remaining notes are on the crystal's structure and ground state.", "Nearly all the compounds of At and Fr from which the hull is built are copies of like elements' compounds, so a missing competing phase is likelier than usual.", "Spin–orbit coupling, left out unless a result names it, is strong in At. In our r²SCAN tests it raised four astatides' formation energies by 0.2 eV per At atom, lowered KAtF₄'s by as much, and narrowed the astatides' gaps by up to 0.9 eV.", "The gap in r²SCAN+rVV10 is typically 20 to 30% too narrow, by our tests.", "With spin–orbit coupling a gap in r²SCAN+rVV10 is usually too narrow, so it needn't be nearer the real one than the gap without."], "caution": "Some of these results are doubtful; see the notes after them.", "values": {"refractive_index_at_long_wavelengths": 1.97, "electronic_permittivity": 3.88, "refractive_index_at_589_nm": 2.06, "abbe_number": 14, "onset_of_direct_absorption_at_1_per_μm_eV": 3.78, "onset_above_band_gap_eV": 0.24, "onset_of_direct_absorption_at_10_per_μm_eV": 3.93, "direct_absorption_at_589_nm_per_μm": 0, "efficiency_of_an_ideal_solar_cell_0.5_μm_thick_by_direct_absorption_percent": 0.4}, "structure": {"cell": {"a": 12.836}, "sites": [["Fr", "8c", 0.25, 0.25, 0.25], ["K", "4a", 0, 0, 0], ["Y", "4b", 0.5, 0.5, 0.5], ["At", "24e", 0.26, 0, 0]], "relaxed_in": "r²SCAN+rVV10", "starting_structure": "a guess, made by putting other elements into another crystal's structure, with its cell estimated from like compounds, by learned potentials and a fit to DFT's volumes"}, "ground_state": {"method": "r²SCAN+rVV10", "program": "dft", "energy_above_hull_meV_per_atom": 45, "magnetic_order": "none"}, "notes_on_the_results": {"notes": ["Every transition is moved up by 0.34 eV, which makes the least direct gap 3.55 eV, as in HSE06. That is also its band gap.", "The transition across r²SCAN+rVV10's least direct gap, at Γ, is forbidden or nearly so: its Kane energy 2|p|²/m is under 0.01 eV. The first transition at that point whose mean Kane energy is 1 eV or more lies 0.25 eV higher.", "Up to 11 eV, the mean ε₂, smoothed by 0.1 eV, has peaks of 5.1 at 4.2 eV, 6.2 at 6.4 eV, 6.1 at 7.0 eV and 4.2 at 8.2 eV.", "Spin–orbit coupling, which is left out, narrows the least direct gap by 0.74 eV, and may move the onsets by as much. A solar cell's efficiency could be far from this one."]}, "run_times": {"this_property": ["HSE06 single point with band energies (10 atoms, 2×2×2 k-mesh, bands at 1 k-point): 13 s on 32 vCPUs (Intel Xeon).", "r²SCAN+rVV10 single point with independent-particle optics, 2 runs (10 atoms, 3×3×3 k-mesh): 56 s (1 k-point for the optics, 37 empty bands) and 6.1 min (90 empty bands, k·p interpolation between the k-points) on 4 vCPUs (Intel Xeon).", "Together these used 35 vCPU-minutes."]}}